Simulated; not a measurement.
{"formula": "Ba5In5Sn", "space_group": "P-6m2", "property": "optical response and colour of a metal", "method": {"name": "r²SCAN", "program": "dft", "known_error": "In our tests on 21 metals, its reflectance near 633 nm missed the measured one by 4 percentage points in the median, but by 19 to 28 in copper, TiN and AuAl₂, and in an earlier test by 38 in VN."}, "notes": ["The spectrum is that of independent particles, without local fields or spin–orbit coupling. The free electrons' damping isn't calculated, but taken as 0.1 eV. The transitions between bands are smeared by 0.1 eV, and their lifetimes, which would smooth peaks and dips, are left out.", "A reflectance is a flat surface's at normal incidence, and the colour is that of its mirror reflection in daylight. They and ε are means over polarisations. The film is free-standing and has that mean ε, and the sunlight is AM1.5G. The sphere is far smaller than the wavelength, and a value for a range is a mean over photon energy. The dip is the lowest clear local minimum from 390 to 750 nm, and its place is only rough.", "The lowest plasmon is taken as the first energy at which ε₁ rises through zero with an ε₂ under 2, or under 5 if that zero is sharp. The strongest peak of energy loss can lie far higher. Over 8 eV ε₁ often grazes zero, so the plasmon can be many eV wide, and another zero could have counted. Its energy hasn't been tested against measurement."], "values": {"unscreened_plasma_energy_of_free_electrons_eV": 1.93, "least_unscreened_plasma_energy_over_polarisations_eV": 1.67, "polarisation_of_plasmon_and_onset": "across c", "lowest_plasmon_eV": 9.6, "interband_onset_eV": null, "reflectance_percent": {"450 nm": 50, "550 nm": 52, "633 nm": 55, "650 nm": 55}, "permittivity_at_633_nm": {"ε1": -0.9, "ε2": 20}, "dip_in_reflectance": {"wavelength_nm": 480, "reflectance_percent": 49}, "interband_ε2": {"0.5 eV": 23, "0.75 eV": 23, "1 eV": 28, "1.25 eV": 29, "1.5 eV": 22, "2 eV": 19, "3 eV": 13, "5 eV": 4.3}, "plasmonic_quality_−ε1/ε2_at_633_nm": 0.04, "colour_CIELAB": {"L*": 77, "a*": 3, "b*": 2, "C*": 3}, "sunlight_absorbed_by_an_opaque_piece_percent": 47, "daylight_through_a_10_nm_film_percent": 27, "width_of_hyperbolic_range_eV": 0.0, "absorption_of_a_small_sphere_in_water_um2_per_um3": {"400 to 700 nm": 17, "700 to 1350 nm": 4.6}, "mean_interband_ε2_from_800_to_2500_nm": 25}, "structure": {"cell": {"a": 6.328, "c": 11.552}, "sites": [["Ba", "1a", 0, 0, 0], ["Ba", "2h", "1/3", "2/3", 0.3231], ["Ba", "2i", "2/3", "1/3", 0.1982], ["In", "2g", 0, 0, 0.3026], ["In", "3k", 0.8245, 0.1755, 0.5], ["Sn", "1c", "1/3", "2/3", 0]], "relaxed_in": "r²SCAN", "starting_structure": "a calculated one from the Alexandria database"}, "ground_state": {"method": "r²SCAN", "program": "dft", "energy_above_hull_meV_per_atom": 38, "magnetic_order": "none"}, "notes_on_the_results": {"notes": ["The free electrons' plasma energy is 1.93 eV (2.0 across c and 1.7 along c). The plasmon is given for light polarised across c, where the crystal conducts best. That polarisation's ε₁ first rises through zero at 0.29 eV, but with an ε₂ of 41 that is too damped to count as a plasmon. The lowest zero that is sharp, or has little loss, is the plasmon at 9.60 eV.", "Up to 8 eV, the mean ε₂ of the transitions between bands has a local peak of 29 at 1.1 eV. For light polarised across c, the ε₂ of the transitions between bands is already over 1 at 0.3 eV, the lowest energy that is looked at, so no onset is given. A clear window, in which it stays under 1 just above the plasmon, is looked for only where the plasmon lies under 5 eV.", "At 633 nm, by axis, ε is −2.0 + 21i across c and 1.3 + 19i along c. Depending on the polarisation, it reflects 56% across c and 51% along c, a contrast of 5 points.", "The absorption of a small sphere of it in water has no strong, clear peak between 0.5 and 5 eV, but rises to 132 μm² per μm³ by 5 eV. The sphere's plasmon needs ε₁ near −3.5 and a small ε₂.", "From 1.82 eV to 2.77 eV, ε₁ is negative for one polarisation and positive for another. But to count as hyperbolic it has to be larger in size than ε₂ in both, and no such range is 0.05 eV wide. Within that stretch it comes nearest at 2.37 eV, where ε is −2.3 + 15i across c and 2.3 + 13i along c."]}, "run_times": {"this_property": ["r²SCAN single point with independent-particle optics (11 atoms, 196 k-points, 196 bands, k·p interpolation between the k-points): 2.8 min on 4 vCPUs (AMD EPYC)."]}}